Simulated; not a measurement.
{"formula": "PrNiP", "space_group": "P6_3/mmc", "property": "orbital make-up of the electronic states", "method": {"name": "r²SCAN, with Löwdin's projections of the states", "program": "our DFT code", "known_error": "In our tests on 61 crystals, our DFT code and VASP agreed within 0.05 eV on a centre and 1 point on a share nine times in ten, but another choice of orbitals often changes a share by 10 to 60% of itself, and typically moves a centre by 0.1 eV, or by 0.3 for an early metal's d and 0.7 for a metal's p."}, "notes": ["Our DFT code projects the states on free atoms' orbitals, made orthogonal by Löwdin's method, and our own script averages over energy, so counts and shares are approximate.", "A shell's centre is the mean energy of the middle 80% of its filled states, over all its element's atoms, and its marks are the means around their 10% and 90% points. Its count includes its share of the bonds, so a formally empty shell has one too.", "Energies are from the Fermi level, and states are counted down to −12 eV, or −17 for Pr 5d and P 3p. A shell may have gaps between its marks, so its centre is a mean and needn't be a level. Weight in a distant band can pull a mark far out, and the centre too.", "Densities of states are of both spins, and are converged to about 5%, except beside narrow peaks and in dips. Those at the Fermi level are averaged over about 0.1 eV, so beside a steep edge they take in its tail.", "The rest of the states lies in shells that aren't named, such as most elements' outer s, or in no orbital, as between the atoms. Most metals' empty p shells aren't projected on, so their neighbours' counts and shares take in part of that weight.", "The d shell of Pr is wide enough to take in part of the neighbours' states, so its weight in the filled states and at the Fermi level can be too high.", "The remaining notes are on the crystal's structure and ground state.", "Pr is calculated as trivalent, with its 4f electrons held in the core, so their moment and levels are left out. Its PAW file is pslibrary's, regenerated with an added f projector that was set by agreement with VASP."], "structure": {"cell": {"a": 3.963, "c": 16.455}, "sites": [["Pr", "2a", 0, 0, 0], ["Pr", "2b", 0, 0, 0.25], ["Ni", "4f", "1/3", "2/3", 0.124], ["P", "4f", "1/3", "2/3", 0.6254]], "relaxed_in": "r²SCAN", "starting_structure": "a calculated one from the Materials Project"}, "values": {"filled_shells": {"Pr 5d": {"electrons_per_atom": 2.2, "centre_eV": -2.73, "lower_mark_eV": null, "upper_mark_eV": -0.4}, "Ni 3d": {"electrons_per_atom": 8.9, "centre_eV": -1.88, "lower_mark_eV": -3.6, "upper_mark_eV": -0.8}, "P 3p": {"electrons_per_atom": 3.9, "centre_eV": -3.6, "lower_mark_eV": -5.2, "upper_mark_eV": -0.9}}, "states_at_the_fermi_level_per_eV_per_atom": 0.64, "mean_states_per_eV_per_atom_in_ranges_from_the_fermi_level": {"−1.5 to 0 eV": 0.93, "−0.3 to 0 eV": 0.5, "0 to 0.3 eV": 0.6, "0 to 1.5 eV": 0.43}, "shares_at_the_fermi_level_percent": {"Pr 5d": 53, "Ni 3d": 23, "P 3p": 12, "the rest": 13}, "states_at_the_fermi_level_per_eV_per_atom_of_its_element": {"Pr 5d": 1.02, "Ni 3d": 0.44, "P 3p": 0.23}}, "ground_state": {"method": "r²SCAN", "program": "our DFT code", "energy_above_hull_meV_per_atom": 11, "magnetic_order_without_4f_moments": "none"}, "notes_on_the_results": {"notes": ["Part of Pr 5d lies far down, among the s bands, which pull its lower mark down to −7.9 eV, so that isn't given as a value.", "Within 1.5 eV of the Fermi level the density of states, per eV and atom and averaged over about 0.1 eV, is highest (1.54) at −0.85 eV. It stays above half of that from −2.43 to −0.58 eV, which reaches beyond those 1.5 eV. Within 1.5 eV of the Fermi level it is lowest (0.098) at the upper end of that range.", "The remaining notes are on the crystal's structure and ground state.", "The crystal lies 11 meV per atom above another structure of this formula, in space group P6_3/mmc too but with its atoms arranged differently."]}, "run_times": {"this_property": ["Our DFT code, r²SCAN single point with density of states (12 atoms, 300 k-points, 1,444-point k-mesh for the density of states): 20 s on 16 vCPUs (AMD EPYC)."]}}